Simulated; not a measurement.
{"formula": "CuAmOSe", "space_group": "P4/nmm", "property": "electric field gradients and quadrupole couplings", "method": {"name": "r²SCAN", "program": "dft", "known_error": "In our tests on 74 crystals, none a known magnet or with a U, 83 quadrupole couplings lay typically 10% from the measured ones, but small ones can be far off, and in four salts with nearly degenerate d orbitals Fe's Mössbauer splittings were mostly 1.6 to 3 times too large."}, "notes": ["The gradients are for atoms at rest. Vzz is the tensor's principal value of largest size. A coupling is the size of eQVzz/h, for the isotope's tabulated quadrupole moment Q (Stone, IAEA, INDC(NDS)-0833, 2021).", "Spin–orbit coupling is left out, which can move the gradients at and beside Am. In our tests it moved some heavy elements' by next to nothing, and Bi's in Bi₂Se₃ by over half.", "The gradients are those of the magnetic state, whose order, uneven filling of the orbitals or slight distortion can give a site a gradient or an asymmetry that the structure's symmetry forbids. Where it makes a site's atoms differ, the largest is given. An NQR line leaves out the hyperfine field of that order, which would split it.", "The remaining notes are on the crystal's structure and ground state.", "Nearly all the compounds of Am from which the hull is built are copies of like elements' compounds, so a missing competing phase is likelier than usual.", "A partly filled 5f shell has several states in r²SCAN, and a calculation can end in one that is up to 0.1 eV per atom above the lowest, with another gap and another ranking of the magnetic orders. In our tests against measurement, r²SCAN bound trivalent americium too weakly, by about 0.8 eV for each Am atom, and tetravalent by 0.4. So it can make americium divalent where it really isn't.", "The ground state's moments on americium are the spins alone, without the orbital moments that spin–orbit coupling brings. In trivalent americium, the usual kind, the orbital moment cancels the spin, so americium may really have no moment.", "r²SCAN puts the filled 5f levels of americium too high and the empty ones too low, which can close a gap, and then makes its magnetic order unreliable.", "r²SCAN can give a metal moments that are too large, or that the real one lacks, and can choose the wrong order."], "caution": "Some of these results are doubtful; see the notes after them.", "structure": {"origin_choice": 2, "cell": {"a": 3.941, "c": 8.849}, "sites": [["Cu", "2a", 0.75, 0.25, 0], ["Am", "2c", 0.25, 0.25, 0.3616], ["O", "2b", 0.75, 0.25, 0.5], ["Se", "2c", 0.25, 0.25, 0.8279]], "relaxed_in": "r²SCAN", "starting_structure": "a guess, made by putting other elements into another crystal's structure, with its cell estimated from like compounds, by learned potentials and a fit to DFT's volumes"}, "values": {"sites": {"Cu": {"Vzz_1e21_V_per_m2": 0.31, "asymmetry": 0.0, "Vzz_axis": "along c", "isotope": "63Cu", "quadrupole_coupling_size_MHz": 1.64, "highest_NQR_line_MHz": 0.819}, "Am": {"Vzz_1e21_V_per_m2": null}, "O": {"Vzz_1e21_V_per_m2": -0.46, "asymmetry": 0.0, "isotope": "17O", "quadrupole_coupling_size_MHz": 0.284, "highest_NQR_line_MHz": 0.085}, "Se": {"Vzz_1e21_V_per_m2": -0.5, "asymmetry": 0.0}}}, "ground_state": {"method": "r²SCAN", "program": "dft", "energy_above_hull_meV_per_atom": 0, "magnetic_order": "ferromagnetic"}, "notes_on_the_results": {"notes": ["In 10²¹ V/m², Vzz comes out as +24.8 (asymmetry 0.00) at Am. That isn't given as a value, since the f shell may be partly filled, and this calculation can't be relied on for which of its orbitals are filled.", "By Löwdin's projections, Cu's d orbitals hold 9.82 electrons, and dxy + dx²−y² − (dxz + dyz)/2 − dz² is +0.02, with z along the axis of Vzz. These counts move charge from anions to cations, so they compare only between sites with like neighbours, and to about 0.03 electron. A positive imbalance makes Vzz more positive, but uneven p orbitals, which aren't counted, often outweigh it.", "At O and Se, a coarser mesh of k-points may change the gradient by up to a quarter, or by 0.04 × 10²¹ V/m² where it is small.", "The remaining notes are on the crystal's structure and ground state.", "Spin–orbit coupling takes the ground state's density of states at the Fermi level from 0.45 to 0.64 per eV per atom. So large a change may come from a sharp peak, and is then unreliable."]}, "run_times": {"this_property": ["r²SCAN single point with electric field gradients, 2 runs (8 atoms, spin-polarised): 40 s (1,280 k-points) and 85 s (2,890 k-points) on 16 vCPUs (Intel Xeon).", "r²SCAN single point (8 atoms, 648 k-points, spin-polarised): 39 s on 4 vCPUs (AMD EPYC).", "Together these used 36 vCPU-minutes."]}}